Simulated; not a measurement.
{"step": "HCl* → Cl* + H*", "covered_by": "N*, 9 in the cell, or 7.2 a nm²", "face": "tetragonal WSi₂(112)", "about": "Part of a network of reactions for the thermal atomic layer deposition of WSi2 on itself. The slab was cut from the crystal at rev-vdW-DF2's lattice (a = 3.226, c = 7.858 Å), and is 8.4 Å thick, with its lowest 57% of atoms held and Si outermost. In rev-vdW-DF2 it had the lowest surface energy of 19 endings of 9 low-index faces that aren't polar, each in its smallest cell, at chemical potentials midway between those of the film's equilibria with its two neighbouring solids. In rev-vdW-DF2's tests of this slab with Cl, CO and an adatom, a finer k-mesh than the energies' moved an energy of adsorption by up to 0.005 eV (0.3%), a wider cell (where the site was the same) by 0.04 eV (2.4%), and more held layers by 0.09 eV (5.5%), where the percentages are of those energies' mean size. Its outer atoms shift off their symmetric places, in patterns that lie within 0.02 eV a cell of one another. The film is taken to be this form of the crystal, though it may grow in another, or be amorphous.", "method": "Plane-wave PAW DFT in our DFT code. rev-vdW-DF2 made the structures and vibrations, from starts that learned potentials proposed, and r²SCAN+rVV10, optB88-vdW and RPBE are single points on those structures. optB88-vdW is close kin to rev-vdW-DF2, so their agreement shows little. RPBE has no dispersion, so it binds large fragments too weakly, to the slab and to each other. A star marks what is adsorbed. Energies are electronic, with no zero-point energy unless they say so. PET-MAD ran with D3 dispersion. The slab is W24Si60, with its lowest 48 atoms held, in a cell of 1.24 nm² by 25 Å, with a dipole correction. Its k-mesh is 2×2 shifted for structures and 3×3 for energies, which are extrapolated from a Gaussian smearing of 0.2 eV. Each energy had a search for lower electronic states. rev-vdW-DF2's also tested for a magnet, and the other methods have spin only where it found one. In a bond or a structure the slab's atoms are marked (s) and the layer's (l), and z is from the slab's highest atom under the layer alone. Atoms count as bonded within 1.22 times the sum of their covalent radii plus 0.1 Å, and hollows of different stacking aren't told apart. Wavenumbers are with the slab held still, so by the reduced mass the stretch of a bond to one of its atoms is too low, by up to about half where that atom is much the lighter. The layer is held still too, so the stretch of a heavy atom's bond to one of its light atoms can be several times too low. The layer's copies are spectators, and whatever the equation names is added to them. Every structure has that same count, which stay whole on the slab but are arranged anew, and its energy is taken against the layer alone, as its own search arranged it, which needn't be the lowest way. What is added can squeeze the spectators into the rest of a small cell, which can cost more than on a wide face at this coverage. Only a metal atom that is added, bare or in a complex, may bond to spectators, and not if one of its ligands is their like. Any other bond to one counts as another species, and so as another step. Whether such a layer would form, or last at a process's temperature, isn't tested here. Each reactant and product is at its lowest found, in a cell of its own with the whole layer.", "the_layer_alone_in_rev-vdW-DF2": {"copies_by_their_bonds": {"N to 2 Si and 1 W": 7, "N to 3 Si": 2}, "it_rebuilds_the_face": "It moves atoms of the slab by up to about 1.2 Å."}, "search": "The learned potential PET-MAD began 18 scans and 40 guesses with the bonds half made, tried tops in 112 further arrangements of the spectators, and refined the lowest. DFT tried 1 of its lowest paths, and a lower one may exist. Moves between sites, of the spectators too, are taken to be faster than the step.", "known_errors": ["Against 15 barriers of small molecules on Ru, Rh, Ir and NiAl, derived from measurements (three are those of functionals that match molecular beams, one of them RPBE), the mean absolute error was 0.41 eV (46% of the mean size) in rev-vdW-DF2, 0.50 (55%) in r²SCAN+rVV10, 0.35 (39%) in optB88-vdW and 0.16 (18%) in RPBE. On average rev-vdW-DF2 put the 7 from the gas 0.56 eV (77%) too low, the 5 splittings on the surface 0.29 eV (31%) too low and the 3 recombinations 0.28 eV (22%) too high. In rev-vdW-DF2, 29 differences between them of over 0.2 eV (0.87 on average) were 58% off, and 86% had the right sign. So rev-vdW-DF2 missed our pass mark (0.2 eV and 25%, with differences under 50% off and 85% right in sign). RPBE met it. Trends between faces are barely tested. No measured case had a halogen, a precursor or a large ligand, or was on Mo or a silicide.", "That check is of clean faces. Among spectators only two values were checked, water's binding among O on Ru and CO's barrier to burning among O on Rh (with 0.44 of a layer, against the measured 0.5), and the mean absolute error was 0.18 eV (20% of the mean size) in rev-vdW-DF2, 0.33 (37%) in r²SCAN+rVV10, 0.18 (21%) in optB88-vdW and 0.27 (30%) in RPBE. These are too few for a pass.", "A lower arrangement may exist. A fragment that is no step's reactant has seldom had such a start.", "Of 161 random states and tops on covered faces, a search twice as long from another seed found one lower by over 0.1 eV for 29 (18%), by 1.12 eV at most, and only a higher one for 25. It found one for 1 of the 2 that had none.", "In 14 random cases with no spin in the narrower cells, VASP's r²SCAN+rVV10 gave the saddles' heights over their two ends within 0.008 eV of this program's on average (1.0% of their mean size), and 0.04 eV at worst."], "outcome": "The top is a saddle that was converged on DFT's forces, with a negative curvature along its mode. DFT relaxations from its two sides gave the structures before and after it. Those could stop at 0.05 eV/Å, so either may be a shelf and no true minimum.", "top_above_the_reactants_eV": {"covered": {"rev-vdW-DF2": 0.11, "r²SCAN+rVV10": 0.21, "optB88-vdW": 0.1, "RPBE": 0.25, "range": "0.15 eV, 90% of their mean size (0.11 eV without RPBE)"}, "clean": {"rev-vdW-DF2": 0.2, "r²SCAN+rVV10": 0.22, "optB88-vdW": 0.25, "RPBE": 0.28}}, "top_above_the_free_molecule_eV": {"covered": {"rev-vdW-DF2": -0.2, "r²SCAN+rVV10": -0.15, "optB88-vdW": -0.24, "RPBE": 0.25, "range": "0.49 eV, 233% of their mean size (0.09 eV without RPBE)", "signs": "differ, but only by RPBE's"}, "clean": {"rev-vdW-DF2": -0.06, "r²SCAN+rVV10": -0.07, "optB88-vdW": -0.05, "RPBE": 0.29}}, "top_above_the_products_eV": {"covered": {"rev-vdW-DF2": 1.93, "r²SCAN+rVV10": 2.18, "optB88-vdW": 1.99, "RPBE": 1.99, "range": "0.25 eV, 12% of their mean size (0.25 eV without RPBE)"}, "clean": {"rev-vdW-DF2": 2.05, "r²SCAN+rVV10": 2.28, "optB88-vdW": 2.12, "RPBE": 2.1}}, "reaction_energy_eV": {"covered": {"rev-vdW-DF2": -1.81, "r²SCAN+rVV10": -1.97, "optB88-vdW": -1.9, "RPBE": -1.74, "range": "0.23 eV, 12% of their mean size (0.16 eV without RPBE)", "signs": "agree"}, "clean": {"rev-vdW-DF2": -1.84, "r²SCAN+rVV10": -2.06, "optB88-vdW": -1.88, "RPBE": -1.83}}, "rise_of_the_top_from_the_clean_face_eV": {"rev-vdW-DF2": -0.13, "r²SCAN+rVV10": -0.08, "optB88-vdW": -0.19, "RPBE": -0.04, "range": "0.15 eV, 136% of their mean size (0.11 eV without RPBE)", "signs": "agree"}, "rates": {"about": "By transition-state theory, at kT/h over the highest in free energy of the top and the two sides, with no tunnelling, diffusion or count of equivalent paths. Where two fragments meet, a constant is per site, and is to be multiplied by both coverages. The adsorbate's atoms vibrate harmonically on a rigid slab, with imaginary modes and those under 50 cm⁻¹ raised to that, which understates the entropy of what is loosely bound. They leave out the layer's own vibrations and the entropy of its arrangements.", "°C": [200, 300, 400], "forward": {"rev-vdW-DF2_zero_point_change_to_the_top_eV": -0.05, "rev-vdW-DF2_prefactor_over_the_top_at_300_°C_per_s": "4.8e+11", "log10_rate_constant_per_s": {"rev-vdW-DF2": [11.0, 11.1, 11.1], "r²SCAN+rVV10": [10.0, 10.3, 10.5], "optB88-vdW": [11.2, 11.2, 11.3], "RPBE": [9.6, 9.9, 10.2], "range": [1.6, 1.3, 1.1], "range_without_RPBE": [1.2, 0.9, 0.8]}}, "backward": {"rev-vdW-DF2_zero_point_change_to_the_top_eV": -0.07, "rev-vdW-DF2_prefactor_over_the_top_at_300_°C_per_s": "1.2e+13", "log10_rate_constant_per_s": {"rev-vdW-DF2": [-6.8, -3.3, -0.8], "r²SCAN+rVV10": [-9.5, -5.5, -2.7], "optB88-vdW": [-7.5, -3.9, -1.3], "RPBE": [-7.5, -3.8, -1.3], "range": [2.7, 2.2, 1.9], "range_without_RPBE": [2.7, 2.2, 1.9]}}, "from_the_gas": {"about": "Of an ideal gas that is trapped at every collision, and then either leaves or takes this step, on 15 sites a nm². It assumes a free way to where the path begins, which may be a ready hole in the layer, so the real chance may be orders of magnitude lower.", "collisions_per_site_and_s_at_10_Pa": [13000.0, 12000.0, 11000.0], "log10_chance_per_collision_if_the_way_in_is_free": {"rev-vdW-DF2": [-0.6, -0.8, -1.0], "r²SCAN+rVV10": [-1.0, -1.2, -1.3], "optB88-vdW": [-0.3, -0.5, -0.7], "RPBE": [-5.2, -4.7, -4.3], "range": [4.9, 4.2, 3.6], "range_without_RPBE": [0.7, 0.7, 0.6]}}}, "in_rev-vdW-DF2": {"apart": {"HCl*": "no bond to the slab", "Cl*": "Cl to 1 Si", "H*": "H to 1 Si"}, "along_the_path": {"before": {"eV_against_the_top_on_the_structures_mesh": -0.01, "parting_Cl1–H2_Å": 1.33, "bonded": "no bond to the slab"}, "top": {"eV_against_the_top_on_the_structures_mesh": 0.0, "parting_Cl1–H2_Å": 1.38, "bonded": "no bond to the slab"}, "after": {"eV_against_the_top_on_the_structures_mesh": -1.28, "parting_Cl1–H2_Å": 2.64, "bonded": "Cl to 1 Si; H to 1 Si"}}, "at_the_top": {"bonds_to_the_slab_Å": "none, and the nearest contact is 2.11 Å", "own_bonds_Å": {"Cl1–H2": 1.38}, "bader_charge_e": -0.12, "bader_charges_e": {"Cl1": -0.35, "H2": 0.23}, "work_function_eV": {"the_layer_alone": 4.98, "with_it": 5.07}, "wavenumbers_cm-1": "34 65 100 436 608 1632", "to_the_nearest_spectators_Å": ["Cl1–N(l) 3.36", "H2–N(l) 3.40", "Cl1–N(l) 3.57"], "structure_Å": "Cl1 0.00 0.00 2.07; H2 0.06 -1.21 1.41; N(l) 1.99 2.01 0.26; N(l) 0.47 -4.26 -0.04; N(l) -2.69 -1.06 -0.02"}}, "doubts": ["The barrier to getting through the layer from the gas has no estimate here, and may be what limits this step.", "Some of these results are doubtful; see the notes after them."], "notes_on_the_results": {"doubts": ["HCl*, with the layer, moves an atom of the slab by about 1.19 Å, so it doesn't simply lie on the face as that was cut.", "In rev-vdW-DF2 2 of 5 starts of HCl* didn't stay as they were. The lowest of those became Cl* + H*, 2.08 eV below the given state, which may be short-lived.", "Cl*, with the layer, moves an atom of the slab by about 1.35 Å, so it doesn't simply lie on the face as that was cut.", "H*, with the layer, moves an atom of the slab by about 1.38 Å, so it doesn't simply lie on the face as that was cut.", "On a rigid slab the saddle has no imaginary mode, so its lowest one is left out of the rates.", "The top, with the layer, moves an atom of the slab by about 1.2 Å, so it doesn't simply lie on the face as that was cut."]}, "run_times": ["a search for a fragment's layers with the learned potential PET-MAD (102 atoms): 2,433 s on 16 vCPUs (AMD EPYC).", "anneals by molecular dynamics, and relaxations with a learned potential, and not DFT (93 atoms): 105 s on one shared H100.", "relaxations with a learned potential, and not DFT (93 atoms): 2 s on one shared H100.", "rev-vdW-DF2 relaxation of a slab in our DFT code, 5 runs (93 atoms): 56 to 132 s each on 16 vCPUs (AMD EPYC).", "rev-vdW-DF2 single point on a slab in our DFT code, with a search for lower electronic states, 4 runs (93 to 95 atoms): 45 to 231 s each on 16 vCPUs (AMD EPYC, Intel Xeon).", "a search for a fragment's poses with the learned potential PET-MAD (86 atoms): 154 s on 16 vCPUs (AMD EPYC).", "a search for a step's saddles with the learned potential PET-MAD, 2 runs (86 to 95 atoms): 921 to 2,012 s each on 16 vCPUs (AMD EPYC).", "a search for a fragment's poses among spectators with the learned potential PET-MAD (95 atoms): 584 s on 16 vCPUs (AMD EPYC).", "rev-vdW-DF2 search for a saddle and its ends in our DFT code, with the learned potential PET-MAD choosing the steps (95 atoms): 367 s on 16 vCPUs (Intel Xeon).", "r²SCAN+rVV10 single point on a slab in our DFT code, with a search for lower electronic states, 2 runs (93 to 95 atoms): 95 to 99 s each on 16 vCPUs (AMD EPYC).", "optB88-vdW single point on a slab in our DFT code, with a search for lower electronic states, 2 runs (93 to 95 atoms): 84 to 130 s each on 16 vCPUs (Intel Xeon).", "RPBE single point on a slab in our DFT code, with a search for lower electronic states, 2 runs (93 to 95 atoms): 30 to 42 s each on 16 vCPUs (AMD EPYC).", "rev-vdW-DF2 force constants of an adsorbate by finite differences in our DFT code (95 atoms): 537 s on 16 vCPUs (Intel Xeon)."]}